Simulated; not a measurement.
{"material": "amorphous C₇₂H₂₈ at 2.498 g/cm³", "family": "covalent amorphous films", "design": {"base": "C", "second": "H", "second_percent": 28, "third": null, "third_percent": 0, "fourth": null, "fourth_percent": 0, "packing": 88}, "nominal_atomic_percent": {"C": 72.0, "H": 28.0}, "method": "One cell of this glass, which learned potentials quenched from the melt and DFT then relaxed. One cell's values scatter about the glass's. Springs hindered gas molecules from forming while it was hot, and where there is Si they also hinder any O from bonding to C or H. The density is an input. So fast a quench leaves far more dangling bonds than a real film has, and the composition may really crystallise or unmix. VASP then calculated the cells in r²SCAN+rVV10 at one k-point, without spin. A cell counts as relaxed if no force is over 0.15 eV/Å. A learned potential proposes how the ions follow a strain or a field, and directions in which it slides are pinned. That can leave one cell's modulus a fifth too high. The moduli are Voigt's averages, an upper bound. Neighbours are counted within 0.4 Å of the sum of their covalent radii but not across four-membered rings, and their means are over the atoms other than hydrogen. The mean bond length averages each kind of bond's median, and leaves out bonds to hydrogen. The formation energy is from the elements' crystals and molecules, whose runs had their own cutoff and k-meshes, with no correction. The electrons' responses are plain r²SCAN's. The spectrum is of independent electrons on a finer mesh, with the empty bands raised by HSE06's shift. The index is at 633 nm, from ε∞ in a finite field, with that spectrum's dispersion. A defect's absorption can pull a cell's index below √ε∞.", "check_against_measurements": {"summary": "Against measurements on deposited films, at their measured densities, this method's mean error, and its root-mean-square error in a change, were: Young's modulus 15% high and 31% (9 cases, and 4 with no value); index 31% high and 76% (10 cases, and 7 with no value); dielectric constant κ 4% low and 23% (13 cases, and 1 with no value). Over amorphous materials of all sorts, they were 1% high and 2% for 50 bond lengths, and 1% high and 13% for 53 coordination numbers. The index did no better than predicting no change. No formation energy or thermal conductivity was compared.", "properties": {"Young's modulus": {"bar": "missed, with an error in a change of 31%, against a bar of 22% and 143% for predicting no change", "least_change_taken_as_resolved": "37%"}, "dielectric constant κ": {"bar": "missed, with an error in a change of 23%, against a bar of 15% and 40% for predicting no change", "least_change_taken_as_resolved": "27%"}, "mean bond length": {"bar": "missed, with an error in a change of 2.7% among films, against a bar of 2% and 22% for predicting no change", "least_change_taken_as_resolved": "4%"}, "mean coordination number": {"bar": "missed, with an error in a change of 13% (15% among films), against a bar of 10% and 69% for predicting no change", "least_change_taken_as_resolved": "17%"}}, "failed": {"refractive index": "an error in a change of 76%, against a bar of 3.5% and 18% for predicting no change"}}, "atoms_in_the_cell": {"C": 88, "H": 34}, "density_g_per_cm3": 2.498, "mean_coordination": 3.568, "mean_bond_length_angstrom": 1.498, "formation_energy_ev_per_atom": 0.364, "pressure_gpa": 15.144, "failures": ["It gave no elastic constants. The learned potential, which proposes the ions' moves, kept sliding into other minima."], "structure_from_the_learned_potential": {"cubic_cell_side_angstrom": 8.985, "positions_angstrom": {"C": [[4.237, 7.029, 7.232], [5.19, 5.946, 6.836], [7.976, 7.829, 4.016], [3.401, 8.975, 3.315], [2.064, 6.524, 3.692], [5.78, 6.735, 2.926], [5.251, 1.598, 2.46], [2.09, 7.829, 8.335], [0.33, 0.476, 8.751], [2.729, 5.674, 8.792], [6.766, 2.41, 5.008], [5.389, 3.114, 3.021], [4.795, 6.792, 1.728], [1.436, 8.952, 7.7], [1.912, 8.305, 5.25], [1.778, 4.597, 8.397], [0.81, 6.355, 3.143], [1.892, 5.982, 5.947], [0.589, 3.006, 5.241], [5.816, 6.034, 5.49], [7.831, 1.933, 4.074], [2.176, 0.175, 4.179], [5.521, 1.31, 8.325], [6.814, 2.035, 6.363], [6.391, 5.423, 3.229], [2.594, 4.78, 6.025], [6.206, 4.224, 2.389], [8.962, 7.43, 6.295], [1.397, 3.42, 2.996], [8.005, 7.849, 1.195], [0.969, 3.827, 4.273], [0.905, 8.611, 6.34], [3.122, 6.857, 7.985], [0.633, 2.005, 8.928], [0.534, 6.129, 6.284], [2.098, 6.359, 1.071], [6.924, 6.075, 8.875], [4.599, 3.45, 5.377], [0.322, 2.305, 7.429], [8.763, 0.555, 5.851], [4.303, 1.616, 0.078], [3.167, 0.343, 1.869], [4.124, 1.427, 1.484], [3.199, 2.142, 8.48], [3.534, 4.779, 0.726], [1.524, 4.259, 1.946], [8.898, 4.898, 6.914], [6.612, 7.99, 3.245], [4.471, 1.005, 3.708], [7.632, 5.403, 4.086], [7.002, 8.387, 8.062], [8.561, 6.514, 3.774], [4.471, 2.764, 6.59], [3.11, 5.811, 3.165], [3.488, 5.947, 1.783], [8.081, 1.404, 6.959], [2.101, 2.339, 0.45], [3.229, 2.822, 7.281], [0.413, 8.495, 0.956], [0.613, 3.51, 6.615], [8.611, 2.596, 0.904], [7.336, 7.353, 8.931], [2.205, 3.853, 0.708], [7.949, 8.237, 5.497], [5.617, 2.083, 7.074], [1.529, 7.574, 0.541], [6.424, 0.856, 1.609], [1.02, 5.615, 1.877], [4.64, 8.384, 6.83], [6.395, 5.369, 7.707], [3.985, 5.418, 4.145], [7.837, 0.574, 8.226], [7.477, 5.091, 6.696], [6.771, 1.395, 0.193], [3.642, 4.489, 5.163], [7.303, 2.756, 0.227], [0.166, 1.61, 4.786], [5.275, 5.956, 4.155], [2.148, 3.849, 7.058], [0.36, 5.051, 8.319], [5.648, 3.067, 4.51], [6.976, 8.674, 1.972], [5.556, 8.777, 7.973], [2.267, 7.001, 5.049], [7.07, 5.51, 5.47], [1.361, 1.235, 3.911], [2.537, 1.663, 1.744], [1.788, 2.093, 2.898]], "H": [[7.179, 5.464, 0.739], [7.444, 3.134, 8.212], [5.046, 0.746, 4.584], [3.879, 1.855, 4.032], [0.681, 0.021, 1.883], [2.963, 8.578, 1.144], [6.594, 3.402, 0.686], [8.955, 3.526, 1.315], [8.694, 4.484, 8.95], [8.139, 6.982, 1.827], [4.451, 4.301, 0.413], [5.144, 8.367, 5.87], [6.0, 8.629, 3.852], [1.134, 1.756, 6.969], [0.276, 6.094, 8.571], [2.176, 0.752, 7.572], [6.929, 8.259, 5.861], [7.22, 3.906, 2.188], [6.0, 4.42, 8.072], [3.767, 7.968, 3.44], [4.56, 5.064, 6.853], [1.013, 4.861, 4.487], [4.352, 3.448, 2.929], [8.003, 2.665, 3.301], [5.334, 6.473, 0.839], [5.113, 8.3, 8.841], [4.574, 7.83, 1.556], [8.523, 1.926, 1.752], [5.746, 4.513, 1.462], [0.093, 5.613, 1.327], [8.658, 8.529, 3.542], [7.467, 1.06, 3.566], [3.81, 0.096, 6.769], [8.108, 4.448, 3.946]]}}, "structure_relaxed_by_dft": {"cubic_cell_side_angstrom": 8.985, "positions_angstrom": {"C": [[4.225, 6.998, 7.218], [5.165, 5.886, 6.867], [8.025, 7.87, 3.997], [3.402, 0.03, 3.394], [2.033, 6.633, 3.699], [5.784, 6.719, 2.932], [5.278, 1.553, 2.429], [2.071, 7.83, 8.317], [0.38, 0.518, 8.761], [2.723, 5.687, 8.822], [6.773, 2.463, 4.998], [5.395, 3.104, 2.988], [4.795, 6.815, 1.736], [1.436, 0.0, 7.702], [1.783, 8.341, 5.295], [1.771, 4.598, 8.431], [0.789, 6.353, 3.142], [1.725, 6.036, 5.976], [0.577, 3.074, 5.25], [5.788, 5.966, 5.495], [7.84, 1.987, 4.051], [2.152, 0.235, 4.247], [5.578, 1.174, 8.237], [6.832, 2.081, 6.354], [6.389, 5.41, 3.225], [2.558, 4.84, 6.055], [6.215, 4.215, 2.366], [8.662, 7.586, 6.496], [1.401, 3.458, 3.003], [8.033, 7.828, 1.175], [0.983, 3.883, 4.279], [0.793, 8.668, 6.396], [3.12, 6.858, 7.983], [0.656, 2.028, 8.942], [0.417, 6.17, 6.401], [2.104, 6.385, 1.087], [6.941, 6.066, 8.888], [4.578, 3.468, 5.381], [0.328, 2.343, 7.439], [8.751, 0.652, 5.819], [4.321, 1.46, 0.024], [3.137, 0.343, 1.93], [4.172, 1.314, 1.448], [3.223, 2.105, 8.468], [3.526, 4.791, 0.778], [1.505, 4.257, 1.931], [8.871, 4.893, 6.997], [6.637, 7.966, 3.221], [4.505, 1.012, 3.724], [7.627, 5.404, 4.074], [7.407, 8.204, 7.791], [8.576, 6.52, 3.806], [4.479, 2.764, 6.581], [3.097, 5.949, 3.209], [3.471, 6.005, 1.818], [8.099, 1.455, 6.95], [2.132, 2.34, 0.463], [3.232, 2.835, 7.294], [0.429, 8.524, 0.962], [0.611, 3.554, 6.634], [8.599, 2.557, 0.929], [7.467, 7.283, 8.909], [2.211, 3.846, 0.715], [7.89, 8.382, 5.398], [5.623, 2.054, 7.043], [1.533, 7.6, 0.54], [6.448, 0.795, 1.561], [1.019, 5.609, 1.884], [4.692, 8.302, 6.726], [6.364, 5.338, 7.733], [3.957, 5.38, 4.119], [7.929, 0.557, 8.191], [7.442, 5.037, 6.717], [6.817, 1.284, 0.127], [3.576, 4.508, 5.158], [7.29, 2.673, 0.231], [0.174, 1.69, 4.778], [5.265, 5.904, 4.137], [2.155, 3.889, 7.087], [0.332, 5.018, 8.394], [5.631, 3.089, 4.496], [6.984, 8.622, 1.941], [5.75, 8.646, 7.764], [2.095, 7.063, 5.079], [7.062, 5.46, 5.486], [1.373, 1.294, 3.941], [2.501, 1.653, 1.763], [1.812, 2.132, 2.906]], "H": [[7.088, 5.482, 0.796], [7.412, 3.132, 8.247], [5.09, 0.759, 4.599], [3.947, 1.885, 4.034], [0.684, 0.039, 1.901], [2.913, 8.526, 1.265], [6.531, 3.237, 0.726], [8.879, 3.483, 1.393], [8.684, 4.444, 0.057], [8.198, 6.985, 1.824], [4.45, 4.3, 0.489], [5.07, 8.208, 5.707], [6.023, 8.624, 3.809], [1.142, 1.796, 6.988], [0.265, 6.049, 8.677], [2.211, 0.745, 7.537], [6.841, 8.52, 5.622], [7.231, 3.908, 2.153], [5.984, 4.393, 8.127], [3.762, 8.005, 3.509], [4.502, 5.026, 6.9], [1.058, 4.914, 4.482], [4.355, 3.42, 2.859], [8.019, 2.724, 3.282], [5.324, 6.488, 0.843], [5.451, 8.108, 8.659], [4.599, 7.862, 1.563], [8.53, 1.847, 1.75], [5.758, 4.523, 1.438], [0.083, 5.623, 1.346], [8.689, 8.547, 3.462], [7.473, 1.109, 3.539], [3.921, 0.087, 6.721], [8.124, 4.459, 3.927]]}}, "run_times": ["melt and quenches on learned NEPs in LAMMPS, and an anneal on PET-MAD-S 1.6, 6 runs (121 to 122 atoms): 4,918 to 9,835 s each on 4 vCPUs (AMD EPYC, Intel Xeon).", "r²SCAN+rVV10 relaxation in VASP, 5 runs (121 to 122 atoms): 278 to 601 s each on 16 vCPUs (AMD EPYC, Intel Xeon).", "a step, with no result, 3 runs: 59 to 3,727 s each on 16 vCPUs (AMD EPYC, Intel Xeon).", "r²SCAN+rVV10 elastic constants in VASP, 4 runs (121 to 122 atoms): 488 to 860 s each on 16 vCPUs (AMD EPYC, Intel Xeon).", "HSE06 levels in VASP, 3 runs (121 to 122 atoms): 72 to 99 s each on 16 vCPUs (AMD EPYC, Intel Xeon).", "r²SCAN optical spectrum in VASP, 3 runs (121 to 122 atoms): 285 to 387 s each on 16 vCPUs (AMD EPYC, Intel Xeon).", "r²SCAN+rVV10 elastic constants in VASP, with no result: 375 s on 16 vCPUs (AMD EPYC)."]}